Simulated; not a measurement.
{"formula": "NaTlThCl6", "space_group": "P-31c", "property": "spin–orbit splittings at the band edges", "method": {"name": "r²SCAN with spin–orbit coupling", "program": "dft", "known_error": "In our tests on 11 semiconductors with no atom heavier than tellurium, r²SCAN's split-off energies were typically 5% under the measured ones (in Carrier and Wei, arXiv:cond-mat/0403409), while its gaps are usually too narrow, and its spin splittings have had only one test against measurement (Sakano et al., arXiv:1205.3005)."}, "notes": ["The bands, and so the gap, were made self-consistent with spin–orbit coupling, with no atom moved.", "The crystal has an inversion, which with time reversal keeps every level twofold, so no band's spins are split.", "The remaining notes are on the crystal's structure and ground state.", "Without spin–orbit coupling, the gap in r²SCAN+rVV10 of a halide of Tl or Pb is typically about 10% too narrow.", "With spin–orbit coupling a gap in r²SCAN+rVV10 is usually too narrow, so it needn't be nearer the real one than the gap without."], "structure": {"cell": {"a": 7.153, "c": 13.025}, "sites": [["Na", "2c", "1/3", "2/3", 0.25], ["Tl", "2b", 0, 0, 0], ["Th", "2d", "2/3", "1/3", 0.25], ["Cl", "12i", 0.0088, 0.3746, 0.6322]], "relaxed_in": "r²SCAN+rVV10", "starting_structure": "a calculated one from the Alexandria database"}, "values": {"r²SCAN_gap_without_the_coupling_eV": 4.29, "r²SCAN_gap_with_the_coupling_eV": 4.15, "valence_top_at": "Γ", "conduction_bottom_at": "Γ", "valence_spin_splitting_meV": 0, "valence_spin_splitting_coefficient_α_eV_Å": 0, "conduction_spin_splitting_meV": 0, "conduction_spin_splitting_coefficient_α_eV_Å": 0}, "ground_state": {"method": "r²SCAN+rVV10", "program": "dft", "energy_above_hull_meV_per_atom": 58, "magnetic_order": "none"}, "notes_on_the_results": {"notes": ["Without the coupling, neither edge is a threefold level that lies clear of the other bands, so no split-off energy is given."]}, "run_times": {"this_property": ["r²SCAN single point, 2 runs (18 atoms): 14 s (32 k-points) and 18 s (75 k-points) on 4 vCPUs (Intel Xeon).", "r²SCAN single point with band energies (18 atoms, 32 k-points, bands at 24 k-points): 9 s on 16 vCPUs (Intel Xeon).", "r²SCAN single point with band energies (18 atoms, 32 k-points, bands at 3 k-points): 15 s on 4 vCPUs (Intel Xeon).", "r²SCAN+SOC single point with band energies (18 atoms, 32 k-points, with a search for the band edges over many further k-points): 18 s on 16 vCPUs (Intel Xeon).", "Together these used 10 vCPU-minutes."]}}